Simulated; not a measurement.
{"formula": "V2O5", "space_group": "Cc", "property": "point defect", "of": {"defect": "Er on V's site", "site": ["V", "4a", 0, 0.1266, 0]}, "method": {"name": "r²SCAN supercell at one k-point, searched from several starting structures in PBEsol, corrected for its size, and set against HSE06's band edges, with the 4f electrons of Er held in the core, as many as Er³⁺ has", "program": "VASP 6.6.1, with our DFT code for the band edges and the permittivity, and pydefect 0.10.1 for the correction", "known_error": "This sort of defect wasn't checked systematically, but donors' levels deeper than 0.1 eV were 0.4 eV from measured ones on average, and anion vacancies' 0.6 eV; any level at which the 4f shell of Er gains or loses an electron is missing, and so is any charge that needs one; formation energies were 0.5 eV off for Schottky and Frenkel pairs, nearly all in halides, and a like calculation of neutral oxygen vacancies was 0.8 eV off."}, "notes": ["The 4f electrons of Er are held in the core, so any band edge, level or trapping that they would bring is left out.", "The remaining notes are on the crystal's structure and ground state.", "The gap in r²SCAN is typically 20 to 30% too narrow, by our tests."], "caution": "Some of these results are doubtful; see the notes after them.", "structure": {"cell": {"a": 7.603, "b": 7.31, "c": 7.568, "beta": 116.41}, "sites": [["V", "4a", 0, 0.1266, 0], ["V", "4a", 0.2024, 0.2708, 0.7061], ["O", "4a", 0.1191, 0.2632, 0.9038], ["O", "4a", 0.1623, -0.0197, 0.1732], ["O", "4a", 0.3306, 0.5039, 0.3222], ["O", "4a", 0.3906, 0.245, 0.6119], ["O", "4a", 0.5167, 0.1575, 0.0203]], "relaxed_in": "r²SCAN", "starting_structure": "a calculated one from the Open Quantum Materials Database"}, "values": {"host_band_gap_eV": 2.98, "stable_charges": null, "transition_levels": [{"charges": "+4/+3", "above_valence_band_eV": 0.81, "below_conduction_band_eV": 2.16}, {"charges": "+3/+2", "above_valence_band_eV": null, "below_conduction_band_eV": null}, {"charges": "+2/-2", "above_valence_band_eV": null, "below_conduction_band_eV": null}], "formation_energy_with_fermi_level_at_valence_band_top_eV": {"+4": -1.65, "+3": -0.83, "+2": null, "+1": 2.9, "0": 4.75, "-2": 7.39}, "formation_energy_with_fermi_level_in_mid_gap_eV": null, "growth_for_these_energies": {"favours_the_defect": "most", "chemical_potentials_from_elements_at_0_K_eV": {"Er": -9.67, "V": -5.87}, "in_equilibrium_with": ["O₂ gas at 1000 K and 1 bar", "solid ErVO₄ from the Materials Project"]}, "unpaired_electrons_outside_4f_shells": {"+4": 2, "+3": 1, "+2": 0, "-2": 0}}, "ground_state": {"method": "r²SCAN", "program": "our DFT code", "energy_above_hull_meV_per_atom": 15, "magnetic_order": "none"}, "notes_on_the_results": {"notes": ["Charges from +4 to −2 were calculated, in a supercell of 70 atoms whose images lie 10.5 Å apart. There, at one mean-value k-point, away from Γ, VASP relaxed 27 defect structures with PBEsol, and then, with r²SCAN, the best at each charge that the defect held. A relaxation stops, often at its first step in the second functional, once it is predicted to gain under 4 meV more in the first or 8 meV in the second, and that gain is counted. One that runs out of steps may have up to 50 meV left. The size correction (after Kumagai and Oba) uses a static permittivity of 16 to 34 by axis. Of two sites it is on the one that is lowest at a charge of −2, by 0.04 eV in PBEsol. Its other charges were started only there, and on another site its levels may differ.", "Aligned by the mean electrostatic potential, HSE06's valence-band top lies 0.62 eV below r²SCAN's, and its conduction-band bottom 0.49 eV above r²SCAN's, whose gap is 1.86 eV with the supercell's settings. Unless it is said below, a deep level stays put while those edges move, so its depth changes by that edge's shift.", "At a charge of −2, it has 6 O at 2.10 to 2.46 Å, where V had 4 O at 1.68 to 1.72 Å, and lies 0.5 Å off the site, and 3 O atoms have moved 0.6 to 0.9 Å off their sites. At a charge of +3, with one unpaired electron and 85% of the atoms' spin on two O, it has 6 O at 2.09 to 2.51 Å, where V had 4 O at 1.68 to 1.72 Å (of which 2 O are now 3.18 to 3.52 Å away), and lies 2.2 Å off the site, and one O atom has moved 1.7 Å off its site, and two O have formed a bond of 1.33 Å. At a charge of +4, with two unpaired electrons and 96% of the atoms' spin on two O, it has 5 O at 2.07 to 2.34 Å, where V had 4 O at 1.68 to 1.72 Å (of which 2 O are now 2.72 to 2.87 Å away), and lies 2.1 Å off the site, and 2 O atoms have moved 1.1 to 1.3 Å off their sites, and two O have formed a bond of 1.22 Å.", "At a charge of 0 it or the atoms near it can rearrange, but the best such structure that was found misses being stable by 0.65 eV where it comes nearest: it has 5 O at 2.04 to 2.34 Å, where V had 4 O at 1.68 to 1.72 Å, and lies 1.2 Å off the site, and 2 O atoms have moved 1.0 to 1.2 Å off their sites, and two O have formed a bond of 1.46 Å.", "The following capture's numbers are only for information, and aren't settled, since the energy of one of its two charges isn't. At a charge of +2 the defect can capture a hole from the valence-band top, which frees 1.91 eV. Its luminescence isn't settled, since the defect has no clear centre, which the size correction needs for a change of charge with the atoms held, so these numbers are only for information. The atoms then move, and give 1.36 eV to phonons, so the emission peaks at 0.55 eV. Of that relaxation, 0.32 eV is the correction for the cell's size, mostly for the ions' polarisation beyond it. The motion and its forces are only those within the cell. By the forces that set off that motion, the phonons' mean energy is 61 meV, and so the Huang–Rhys factor is 22. That makes the band 0.68 eV wide at half its height in the cold, and 0.75 eV at 300 K. The two states' parabolas cross 0.06 eV up, which is the classical barrier to capture without light. Any error in HSE06's gap passes into these energies. This capture is at the level (+3/+2), 1.91 eV above the valence-band top and 1.07 eV below the conduction-band bottom. That isn't among the levels above, since the state at a charge of +2 misses being stable by 0.27 eV where it comes nearest. In that state, it has 5 O at 2.07 to 2.33 Å, where V had 4 O at 1.68 to 1.72 Å (of which 2 O are now 2.94 to 3.51 Å away), and lies 2.1 Å off the site, and one O atom has moved 1.7 Å off its site, and two O have formed a bond of 1.43 Å.", "Where this defect's charge is +4, +3 or +2, an atom has left its site, or a carrier lies some way off, so the defect has no clear centre. The size correction's point charge is then put at whichever of several places, among the defect's parts, makes the correction largest. One point charge describes so extended a defect only roughly, so those energies and their levels are less sure.", "These further numbers aren't settled. By r²SCAN's own states, at +4, +3, +2, +1, 0 and −2, (+3/−2) lies 1.33 eV below the conduction-band bottom. With a calculated band mass of 2.7 free-electron masses, a hydrogen-like model would bind the hole at a charge of −1 by roughly 0.25 eV, though it doesn't hold for so tight an orbit.", "The closed shell at a charge of +2 came out unstable beside a stable open one, from whose structure it wasn't started. So a lower form or spin of it may have been missed, and its energy and levels aren't settled. That charge may be the lowest in mid-gap, so the energy there isn't settled. A charge of −1 may be stable too, since there is only a bound on its energy.", "These numbers aren't settled, and are only for information. The charges that came out stable are +4, +3 and −2. With the Fermi level at the valence-band top, the formation energy came out at 1.08 eV at a charge of +2. Counted from the valence-band top, the runs put the level (+3/−2) at 1.65 eV. In mid-gap the formation energy came out at 3.63 eV.", "O₂ is taken as no richer than at 1000 K and 1 bar, and all else is at 0 K. With the Fermi level less than 0.41 eV above the valence-band top its energy is below zero, so it would form until it had pushed the Fermi level back. The supercell's shape and volume were held, and the strain around this Er reaches its images, so the formation energies may be too high or too low.", "Each charge's spin was chosen at a k-point that splits degenerate levels, and in PBEsol unless another came close there, so a higher one may be the true one. At a charge of +3 and +4 it has moved so far that it is really an interstitial beside a vacancy. Only the nearest neighbours are listed, so longer bonds may be left out. In such a compound of V, HSE06's gap may be too wide as well as too narrow, and the levels' depths err with it. The edges' error also passes into the formation energies of charged states, and of those with a shallow or localised carrier.", "The remaining notes are on the crystal's structure and ground state.", "The crystal lies 15 meV per atom above another structure of this formula, one from our own calculations in space group P4/n."]}, "run_times": {"this_property": ["Our DFT code, r²SCAN single point (14 atoms, 63 k-points): 11 s on 4 vCPUs (AMD EPYC).", "Our DFT code, HSE06 single point with band energies (14 atoms, 63 k-points, bands at 2 k-points): 73 s on 16 vCPUs (AMD EPYC).", "Our DFT code, r²SCAN single point with band energies (14 atoms, 96 k-points, bands at 4 k-points): 15 s on 4 vCPUs (AMD EPYC).", "Our DFT code, r²SCAN DFPT Γ-point phonons, permittivity and Born charges with their ground state (14 atoms, 100 k-points, further k-points of its own for the field's response): 50 s on 16 vCPUs (AMD EPYC).", "pydefect, finite-size charge corrections, 30 runs: 2 to 4 s each on 4 vCPUs, summing to 85 s.", "Its runs, timed or not, include those on the perfect crystal, and any on an element, but not those behind its hull of competing phases."]}}